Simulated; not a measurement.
{"material": "IrO₂ on ZnO(10-10)", "family": "contacts to zinc oxide and gallium oxide", "design": {"semiconductor": "ZnO", "face": "(10-10)", "contact": "IrO2"}, "name": "IrO₂ on ZnO(10-10)", "semiconductor": "ZnO", "semiconductor_face": "(10-10)", "contact": "IrO2", "contact_structure": "rutile type", "contact_space_group": "P4_2/mnm", "spin": "none, so any magnetic order is left out", "terminating_element": null, "segregated_element": null, "method": "Periodic cells of alternating semiconductor and contact, each with two interfaces and its own orientation of the contact, which takes the strain. The learned potential PET-MAD chose each cell's endings and arrangement. Our DFT code then relaxed all but the semiconductor's middle in r²SCAN (PAW, 480 eV). A barrier joins r²SCAN's Fermi level to the bulk's HSE06 band edges through the electrostatic potential in that middle, with spin–orbit coupling in the valence edge. It and the interface energy are means of the cell's two interfaces. The interface energy is against the bulk semiconductor and the strained contact, whose strain energy is the learned potential's, at the chemical potentials given, which are in the middle of any range that is left free, and against the pure element for any added atoms. That with no reservoir has each cell at the potentials that favour it least, of those that the two crystals allow. A relaxation has settled once its forces are under 0.12 eV/Å and the next step promises under 0.03 eV, or once they are under 0.35 eV/Å and two steps have gained under 0.03 eV.", "check_against_measurements": {"summary": "This method failed its comparison with measurements on such contacts. Against published electron barriers of 28 contacts on ZnO and β-Ga₂O₃, it was 0.57 eV off (root mean square), and 0.28 eV too low on average. The difference between two contacts was 0.75 eV off, which is worse than the 0.25 eV of predicting none, as it makes barriers vary with the metal far more than measured ones do. Compounds and interface energies are unchecked. That comparison came before the search was made to favour stoichiometric faces, and a rerun of most of its cases was still worse than predicting none. The calculated gaps of ZnO and β-Ga₂O₃ are only 2.50 and 4.19 eV, against a measured 3.35 (as quoted in Allen's thesis, University of Canterbury, 2008) and 4.88 (as quoted by Mock et al., Physical Review B 96, 245205, 2017), so hole barriers are probably too low. So these values are this method's, and aren't known to be a real contact's.", "properties": {}}, "notes": ["with one cell, the barrier is that of the arrangement found, and another search could give a different one", "every interface is clean and at 0 K; the search lets the outer 3 to 4 Å of each crystal mix, which for a reactive metal can take up most or all of the contact, as that may be only 11 Å thick", "the search is short and can miss the lowest arrangement, and the barriers have no image lowering or band bending", "the k-mesh is shifted to leave out the zone's centre, so states at a band's very edge aren't sampled; a negative barrier means that the Fermi level lies in the band, and its size is rough", "VASP supplied the band edges' small steps from the k-mesh to the true extrema, and the spin–orbit shift"], "electron_barrier_eV": 0.98, "hole_barrier_eV": 1.52, "hse06_band_gap_eV": 2.5, "interface_energy_J_per_m2": 1.07, "interface_energy_with_no_reservoir_J_per_m2": 1.15, "values_are": "means over the cells", "cells_without_a_result": 0, "barrier_standard_error_eV": 0.43, "barrier_standard_error_is": "from the difference between a cell's two interfaces", "chemical_potentials_against_the_elements_eV": {"Zn": -2.56, "O": -0.71, "Ir": -1.42}, "cells": [{"contact_face": "(210)", "contact_strains_percent": [4.2, 2.5], "area_angstrom2": 67.7, "formula": "Ir24O116Zn67", "electron_barrier_eV": 0.98, "hole_barrier_eV": 1.52, "interface_energy_J_per_m2": 1.07, "rough_electron_barriers_at_the_semiconductors_upper_and_lower_faces_from_the_field_in_its_middle_eV": [0.55, 1.4], "k_mesh": [4, 4, 1], "largest_force_eV_per_angstrom": 0.088, "relaxation_settled": true, "thickest_mixed_layer_angstrom": 0.0, "contact_atoms": 72, "contact_atoms_over_3.6_angstrom_from_the_semiconductors": 38, "structure_from_the_learned_potential": {"lattice_angstrom": [[6.478, 0.0, 0.0], [0.0, 10.451, 0.0], [0.731, -0.929, 35.202]], "species": ["O", "O", "O", "O", "Ir", "Ir", "O", "O", "O", "O", "Ir", "Ir", "O", "O", "O", "O", "Ir", "Ir", "O", "O", "O", "O", "Zn", "Zn", "Zn", "Zn", "O", "O", "O", "O", "Zn", "Zn", "Zn", "O", "O", "O", "O", "Zn", "Zn", "Zn", "Zn", "Zn", "O", "O", "O", "O", "Zn", "O", "O", "O", "Zn", "Zn", "Zn", "Zn", "O", "Zn", "Zn", "O", "O", "Zn", "Zn", "O", "O", "Zn", "O", "Zn", "O", "Zn", "O", "Zn", "O", "Zn", "O", "Zn", "O", "Zn", "O", "Zn", "O", "Zn", "O", "Zn", "O", "Zn", "O", "Zn", "O", "Zn", "O", "Zn", "O", "Zn", "O", "Zn", "O", "Zn", "O", "Zn", "O", "Zn", "O", "Zn", "O", "Zn", "O", "Zn", "O", "Zn", "O", "Zn", "O", "Zn", "O", "Zn", "O", "Zn", "O", "Zn", "O", "Zn", "O", "Zn", "O", "Zn", "O", "Zn", "O", "Zn", "Zn", "O", "O", "Zn", "Zn", "O", "O", "O", "O", "Zn", "Zn", "O", "O", "Zn", "Zn", "O", "O", "Zn", "Zn", "Zn", "Zn", "O", "O", "O", "O", "O", "O", "Zn", "Zn", "Ir", "Ir", "O", "O", "O", "O", "O", "O", "Ir", "Ir", "O", "O", "Ir", "Ir", "O", "O", "O", "O", "Ir", "Ir", "O", "O", "O", "O", "Ir", "Ir", "O", "O", "O", "O", "Ir", "Ir", "O", "O", "O", "O", "Ir", "Ir", "O", "O", "O", "O", "Ir", "Ir", "O", "O", "O", "O", "Ir", "Ir"], "cartesian_positions_angstrom": [[1.63, 9.091, -15.952], [4.857, 9.091, -15.951], [3.244, 3.303, -15.773], [0.005, 3.319, -15.752], [0.004, 10.23, -15.545], [3.243, 10.24, -15.525], [0.008, 6.743, -15.406], [3.246, 6.726, -15.39], [4.865, 0.961, -15.111], [1.621, 0.961, -15.11], [4.851, 2.928, -14.641], [1.64, 2.928, -14.641], [1.628, 4.802, -14.052], [4.862, 4.801, -14.051], [0.004, 9.479, -13.704], [3.242, 9.574, -13.668], [0.007, 5.942, -13.614], [3.246, 5.92, -13.56], [3.244, 2.58, -13.51], [0.004, 2.586, -13.427], [1.627, 7.039, -13.179], [4.862, 7.038, -13.177], [0.004, 0.768, -12.744], [3.242, 0.932, -12.584], [4.841, 8.888, -12.561], [1.644, 8.888, -12.56], [1.61, 0.394, -11.852], [4.875, 0.394, -11.853], [0.005, 5.254, -11.838], [3.242, 5.293, -11.824], [6.476, 3.309, -11.602], [1.648, 5.301, -10.432], [4.827, 5.302, -10.433], [4.854, 8.492, -10.452], [1.619, 8.492, -10.452], [1.488, 3.274, -10.26], [4.985, 3.275, -10.262], [4.863, 10.423, -9.98], [1.608, 10.423, -9.979], [3.237, 2.708, -9.53], [6.476, 7.832, -9.524], [3.237, 7.843, -9.517], [-0.004, 5.89, -9.338], [3.235, 5.89, -9.328], [3.236, 0.726, -9.226], [-0.003, 0.66, -9.142], [-0.003, 2.628, -9.11], [3.239, 3.254, -7.546], [3.238, 8.495, -7.572], [6.477, 8.454, -7.555], [3.237, 5.24, -7.504], [-0.002, 5.293, -7.5], [3.238, 10.47, -7.399], [-0.001, 10.408, -7.319], [6.477, 3.311, -7.316], [4.845, 7.844, -6.61], [1.632, 7.845, -6.61], [4.844, 5.874, -6.535], [1.629, 5.874, -6.535], [4.81, 2.644, -6.529], [1.668, 2.644, -6.53], [1.627, 0.656, -6.476], [4.849, 0.656, -6.476], [4.855, -0.013, -4.64], [4.858, 8.462, -4.701], [4.858, 5.243, -4.684], [4.851, 3.26, -4.649], [1.622, -0.013, -4.64], [1.62, 8.462, -4.701], [1.619, 5.243, -4.684], [1.627, 3.259, -4.65], [3.239, 7.846, -3.74], [3.239, 5.866, -3.74], [3.239, 2.62, -3.74], [3.239, 0.64, -3.74], [6.478, 7.846, -3.74], [6.478, 5.866, -3.74], [6.478, 2.62, -3.74], [6.478, 0.64, -3.74], [6.478, 0.008, -1.87], [6.478, 8.479, -1.87], [6.478, 5.233, -1.87], [6.478, 3.253, -1.87], [3.239, 0.008, -1.87], [3.239, 8.479, -1.87], [3.239, 5.233, -1.87], [3.239, 3.253, -1.87], [4.858, 7.846, -0.935], [4.858, 5.866, -0.935], [4.858, 2.62, -0.935], [4.858, 0.64, -0.935], [1.619, 7.846, -0.935], [1.619, 5.866, -0.935], [1.619, 2.62, -0.935], [1.619, 0.64, -0.935], [1.619, 0.008, 0.935], [1.619, 8.479, 0.935], [1.619, 5.233, 0.935], [1.619, 3.253, 0.935], [4.858, 0.008, 0.935], [4.858, 8.479, 0.935], [4.858, 5.233, 0.935], [4.858, 3.253, 0.935], [6.478, 7.846, 1.87], [6.478, 5.866, 1.87], [6.478, 2.62, 1.87], [6.478, 0.64, 1.87], [3.239, 7.846, 1.87], [3.239, 5.866, 1.87], [3.239, 2.62, 1.87], [3.239, 0.64, 1.87], [3.239, 0.008, 3.74], [3.239, 8.479, 3.74], [3.239, 5.233, 3.74], [3.239, 3.253, 3.74], [6.478, 0.008, 3.74], [6.478, 8.479, 3.74], [6.478, 5.233, 3.74], [6.478, 3.253, 3.74], [1.618, 7.84, 4.64], [1.61, 5.859, 4.668], [1.626, 2.634, 4.713], [1.626, 0.657, 4.644], [4.856, 7.84, 4.64], [4.849, 5.859, 4.668], [4.865, 2.634, 4.713], [4.864, 0.657, 4.644], [1.507, 5.227, 6.523], [4.746, 5.227, 6.523], [1.535, 8.489, 6.482], [4.774, 8.489, 6.482], [4.94, 10.474, 6.513], [1.702, 10.474, 6.513], [1.728, 3.264, 6.62], [4.967, 3.264, 6.62], [3.324, 0.687, 7.38], [0.086, 0.687, 7.38], [6.395, 7.864, 7.392], [3.157, 7.864, 7.392], [6.36, 5.866, 7.452], [3.121, 5.866, 7.452], [0.126, 2.632, 7.584], [3.365, 2.632, 7.584], [6.192, 8.706, 9.15], [2.954, 8.706, 9.15], [6.088, 5.292, 9.306], [2.849, 5.292, 9.306], [3.453, 0.166, 9.304], [0.214, 0.166, 9.304], [0.397, 3.258, 9.545], [3.635, 3.257, 9.545], [5.084, 0.96, 9.943], [1.846, 0.96, 9.943], [4.424, 6.196, 10.052], [1.186, 6.196, 10.052], [4.59, 8.159, 10.08], [1.351, 8.159, 10.08], [5.329, 2.676, 10.788], [2.089, 2.676, 10.788], [5.649, 4.515, 11.555], [2.41, 4.515, 11.555], [0.809, 9.046, 11.752], [4.048, 9.047, 11.752], [3.756, 2.192, 11.92], [0.517, 2.191, 11.92], [4.097, 5.664, 11.971], [0.858, 5.664, 11.971], [5.691, 6.84, 12.347], [2.452, 6.84, 12.347], [2.403, 8.748, 12.918], [5.642, 8.749, 12.918], [5.55, 0.236, 13.352], [2.312, 0.236, 13.353], [3.98, 4.91, 13.753], [0.741, 4.909, 13.753], [3.898, 1.398, 13.749], [0.66, 1.397, 13.749], [4.017, 8.36, 14.058], [0.778, 8.36, 14.057], [5.532, 2.552, 14.182], [2.293, 2.552, 14.182], [5.589, 4.447, 14.824], [2.349, 4.447, 14.825], [5.61, 6.36, 15.402], [2.37, 6.361, 15.402], [3.966, 0.575, 15.566], [0.727, 0.575, 15.566], [3.995, 7.515, 15.815], [0.756, 7.516, 15.814], [3.97, 4.004, 15.919], [0.73, 4.002, 15.92], [5.608, 8.666, 16.218], [2.37, 8.665, 16.217], [5.594, 0.139, 16.716], [2.356, 0.138, 16.716], [5.593, 2.051, 17.26], [2.353, 2.05, 17.259], [3.98, 6.68, 17.584], [0.741, 6.688, 17.585], [3.974, 3.197, 17.679], [0.736, 3.194, 17.687], [3.974, 10.152, 17.855], [0.735, 10.159, 17.85], [5.593, 4.34, 18.113], [2.354, 4.34, 18.114], [5.596, 6.25, 18.696], [2.361, 6.25, 18.696]]}, "structure_relaxed_in_r2scan": {"lattice_angstrom": [[6.478, 0.0, 0.0], [0.0, 10.451, 0.0], [0.727, -0.958, 35.175]], "species": ["O", "O", "O", "O", "Ir", "Ir", "O", "O", "O", "O", "Ir", "Ir", "O", "O", "O", "O", "Ir", "Ir", "O", "O", "O", "O", "Zn", "Zn", "Zn", "Zn", "O", "O", "O", "O", "Zn", "Zn", "Zn", "O", "O", "O", "O", "Zn", "Zn", "Zn", "Zn", "Zn", "O", "O", "O", "O", "Zn", "O", "O", "O", "Zn", "Zn", "Zn", "Zn", "O", "Zn", "Zn", "O", "O", "Zn", "Zn", "O", "O", "Zn", "O", "Zn", "O", "Zn", "O", "Zn", "O", "Zn", "O", "Zn", "O", "Zn", "O", "Zn", "O", "Zn", "O", "Zn", "O", "Zn", "O", "Zn", "O", "Zn", "O", "Zn", "O", "Zn", "O", "Zn", "O", "Zn", "O", "Zn", "O", "Zn", "O", "Zn", "O", "Zn", "O", "Zn", "O", "Zn", "O", "Zn", "O", "Zn", "O", "Zn", "O", "Zn", "O", "Zn", "O", "Zn", "O", "Zn", "O", "Zn", "O", "Zn", "O", "Zn", "Zn", "O", "O", "Zn", "Zn", "O", "O", "O", "O", "Zn", "Zn", "O", "O", "Zn", "Zn", "O", "O", "Zn", "Zn", "Zn", "Zn", "O", "O", "O", "O", "O", "O", "Zn", "Zn", "Ir", "Ir", "O", "O", "O", "O", "O", "O", "Ir", "Ir", "O", "O", "Ir", "Ir", "O", "O", "O", "O", "Ir", "Ir", "O", "O", "O", "O", "Ir", "Ir", "O", "O", "O", "O", "Ir", "Ir", "O", "O", "O", "O", "Ir", "Ir", "O", "O", "O", "O", "Ir", "Ir", "O", "O", "O", "O", "Ir", "Ir"], "cartesian_positions_angstrom": [[1.628, 9.119, -15.935], [4.858, 9.118, -15.936], [3.242, 3.31, -15.768], [0.003, 3.322, -15.736], [0.003, 10.255, -15.54], [3.242, 10.26, -15.519], [0.006, 6.762, -15.404], [3.245, 6.743, -15.378], [4.861, 0.98, -15.133], [1.624, 0.98, -15.133], [4.846, 2.933, -14.642], [1.638, 2.933, -14.642], [1.633, 4.813, -14.075], [4.855, 4.813, -14.075], [0.004, 9.467, -13.712], [3.243, 9.564, -13.677], [0.006, 5.926, -13.629], [3.244, 5.904, -13.581], [3.242, 2.59, -13.504], [0.003, 2.574, -13.43], [1.632, 7.017, -13.183], [4.858, 7.017, -13.184], [0.004, 0.752, -12.75], [3.243, 0.938, -12.566], [4.84, 8.881, -12.551], [1.645, 8.881, -12.551], [1.608, 0.399, -11.852], [4.878, 0.399, -11.852], [0.005, 5.225, -11.843], [3.244, 5.262, -11.851], [6.477, 3.286, -11.597], [1.637, 5.283, -10.408], [4.84, 5.283, -10.407], [4.856, 8.478, -10.468], [1.62, 8.478, -10.467], [1.489, 3.262, -10.261], [4.988, 3.262, -10.262], [4.867, 10.409, -9.973], [1.61, 10.409, -9.973], [3.238, 2.692, -9.509], [6.477, 7.836, -9.508], [3.238, 7.845, -9.505], [-0.002, 5.893, -9.338], [3.237, 5.889, -9.348], [3.239, 0.712, -9.232], [-0.0, 0.648, -9.145], [-0.001, 2.609, -9.093], [3.238, 3.257, -7.548], [3.238, 8.493, -7.579], [6.477, 8.454, -7.56], [3.238, 5.241, -7.506], [-0.001, 5.293, -7.491], [3.238, 10.468, -7.391], [-0.0, 10.406, -7.31], [6.477, 3.313, -7.316], [4.844, 7.846, -6.605], [1.632, 7.846, -6.605], [4.842, 5.876, -6.542], [1.633, 5.876, -6.542], [4.81, 2.644, -6.522], [1.667, 2.644, -6.523], [1.628, 0.658, -6.48], [4.849, 0.658, -6.48], [4.855, -0.012, -4.637], [4.858, 8.463, -4.704], [4.858, 5.244, -4.682], [4.85, 3.263, -4.65], [1.622, -0.012, -4.637], [1.62, 8.463, -4.704], [1.62, 5.244, -4.682], [1.627, 3.263, -4.65], [3.239, 7.846, -3.74], [3.239, 5.866, -3.74], [3.239, 2.62, -3.74], [3.239, 0.64, -3.74], [6.478, 7.846, -3.74], [6.478, 5.866, -3.74], [6.478, 2.62, -3.74], [6.478, 0.64, -3.74], [6.478, 0.008, -1.87], [6.478, 8.479, -1.87], [6.478, 5.233, -1.87], [6.478, 3.253, -1.87], [3.239, 0.008, -1.87], [3.239, 8.479, -1.87], [3.239, 5.233, -1.87], [3.239, 3.253, -1.87], [4.858, 7.846, -0.935], [4.858, 5.866, -0.935], [4.858, 2.62, -0.935], [4.858, 0.64, -0.935], [1.619, 7.846, -0.935], [1.619, 5.866, -0.935], [1.619, 2.62, -0.935], [1.619, 0.64, -0.935], [1.619, 0.008, 0.935], [1.619, 8.479, 0.935], [1.619, 5.233, 0.935], [1.619, 3.253, 0.935], [4.858, 0.008, 0.935], [4.858, 8.479, 0.935], [4.858, 5.233, 0.935], [4.858, 3.253, 0.935], [6.478, 7.846, 1.87], [6.478, 5.866, 1.87], [6.478, 2.62, 1.87], [6.478, 0.64, 1.87], [3.239, 7.846, 1.87], [3.239, 5.866, 1.87], [3.239, 2.62, 1.87], [3.239, 0.64, 1.87], [3.239, 0.008, 3.74], [3.239, 8.479, 3.74], [3.239, 5.233, 3.74], [3.239, 3.253, 3.74], [6.478, 0.008, 3.74], [6.478, 8.479, 3.74], [6.478, 5.233, 3.74], [6.478, 3.253, 3.74], [1.618, 7.84, 4.631], [1.61, 5.859, 4.672], [1.626, 2.634, 4.708], [1.626, 0.661, 4.651], [4.856, 7.84, 4.631], [4.849, 5.859, 4.673], [4.865, 2.634, 4.708], [4.865, 0.661, 4.651], [1.51, 5.228, 6.517], [4.749, 5.229, 6.517], [1.535, 8.49, 6.48], [4.773, 8.49, 6.481], [4.941, 10.474, 6.51], [1.703, 10.474, 6.51], [1.723, 3.267, 6.636], [4.962, 3.267, 6.636], [3.324, 0.688, 7.386], [0.086, 0.688, 7.385], [6.394, 7.869, 7.383], [3.155, 7.869, 7.384], [6.362, 5.869, 7.451], [3.123, 5.869, 7.451], [0.118, 2.626, 7.586], [3.357, 2.627, 7.586], [6.198, 8.713, 9.149], [2.959, 8.713, 9.149], [6.115, 5.299, 9.298], [2.876, 5.299, 9.298], [3.472, 0.174, 9.306], [0.233, 0.174, 9.306], [0.403, 3.271, 9.579], [3.641, 3.271, 9.581], [5.105, 0.979, 9.956], [1.866, 0.979, 9.956], [4.453, 6.194, 10.043], [1.214, 6.192, 10.045], [4.595, 8.153, 10.071], [1.356, 8.152, 10.071], [5.33, 2.695, 10.814], [2.091, 2.695, 10.814], [5.646, 4.509, 11.599], [2.409, 4.508, 11.6], [0.805, 9.049, 11.745], [4.044, 9.05, 11.746], [3.76, 2.178, 11.931], [0.521, 2.179, 11.932], [4.101, 5.664, 11.984], [0.863, 5.663, 11.986], [5.698, 6.823, 12.371], [2.46, 6.823, 12.372], [2.403, 8.722, 12.912], [5.642, 8.722, 12.913], [5.547, 0.208, 13.355], [2.307, 0.208, 13.354], [3.967, 4.905, 13.778], [0.728, 4.903, 13.781], [3.892, 1.379, 13.748], [0.654, 1.38, 13.748], [4.02, 8.348, 14.043], [0.781, 8.346, 14.04], [5.526, 2.535, 14.178], [2.287, 2.535, 14.178], [5.579, 4.432, 14.84], [2.34, 4.432, 14.84], [5.603, 6.353, 15.413], [2.364, 6.353, 15.413], [3.963, 0.576, 15.561], [0.724, 0.575, 15.561], [3.99, 7.511, 15.803], [0.751, 7.513, 15.799], [3.962, 3.982, 15.919], [0.723, 3.977, 15.927], [5.606, 8.663, 16.189], [2.364, 8.662, 16.189], [5.589, 0.132, 16.697], [2.352, 0.132, 16.697], [5.587, 2.043, 17.256], [2.346, 2.043, 17.256], [3.973, 6.684, 17.581], [0.734, 6.694, 17.575], [3.968, 3.187, 17.673], [0.729, 3.181, 17.689], [3.97, 10.136, 17.826], [0.732, 10.149, 17.824], [5.588, 4.334, 18.105], [2.351, 4.334, 18.105], [5.59, 6.251, 18.683], [2.353, 6.252, 18.684]]}}], "notes_on_the_results": {"notes": ["the search could add or remove atoms at the chemical potentials given, as if from a reservoir, and the interface energy includes what that gained; had the two crystals been their only source, with pure elements left over, the same cells would give 1.15 J/m², or less if those elements reacted in turn"]}, "run_times": ["structure search with the learned potential PET-MAD, 2 runs (207 to 219 atoms): 1,137 to 1,343 s each on 16 vCPUs (AMD EPYC).", "r²SCAN relaxation in our DFT code (207 atoms): 322 s on 16 vCPUs (Intel Xeon).", "r²SCAN single point in our DFT code (207 atoms): 1,506 s on 16 vCPUs (AMD EPYC)."]}